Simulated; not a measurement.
{"formula": "Sr3Ge2N2", "space_group": "P2_1/m", "property": "plasma frequency and Fermi velocity", "method": {"name": "r²SCAN", "program": "The DFT code and BoltzTraP2 26.3.1", "known_error": "In our tests on 28 metals, its plasma frequencies missed the measured ones by 13% in the median and were mostly too high, most of all in the magnets Fe and FeSn, at 1.7 and 2.6 times the measured."}, "notes": ["BoltzTraP2 interpolated the bands from 475 irreducible k-points. The sums over the Fermi surface are at 300 K, without spin–orbit coupling. The plasma frequency is Drude's, unscreened. All electrons are taken to have one mean free path λ, which isn't calculated. Correlations that make electrons heavier are left out."], "caution": "Some of these results are doubtful; see the notes after them.", "values": {"plasma_frequency_eV": 2.29, "rms_fermi_velocity_1e5_m_per_s": 5.44, "resistivity_times_mean_free_path_1e-16_ohm_m2": 50.9, "lowest_plasma_frequency_eV": 0.49, "highest_plasma_frequency_eV": 3.89, "resistivity_times_mean_free_path_along_best_axis_1e-16_ohm_m2": 17.7, "resistivity_times_mean_free_path_along_worst_axis_1e-16_ohm_m2": null}, "structure": {"cell": {"a": 9.041, "b": 3.884, "c": 9.637, "beta": 112.46}, "sites": [["Sr", "2e", 0.0198, 0.25, 0.1702], ["Sr", "2e", 0.6193, 0.25, 0.8537], ["Sr", "2e", 0.8168, 0.25, 0.4433], ["Ge", "2e", 0.2568, 0.25, 0.8482], ["Ge", "2e", 0.4159, 0.25, 0.4436], ["N", "2e", 0.0694, 0.25, 0.6741], ["N", "2e", 0.1842, 0.25, 0.0067]], "relaxed_in": "r²SCAN", "starting_structure": "a measured one from the Crystallography Open Database"}, "ground_state": {"method": "r²SCAN", "program": "dft", "energy_above_hull_meV_per_atom": 0, "magnetic_order": "none"}, "notes_on_the_results": {"notes": ["The plasma frequency is 3.89 eV along b, 0.61 at 7° from c and 0.49 at 7° from the normal to the bc plane, with a root mean square of 2.29.", "The resistivity times λ is 17.7 × 10⁻¹⁶ Ω m² along b, 711 at 6° from c and 1100 at 6° from the normal to the bc plane, with a harmonic mean of 50.9. A product of over 999 isn't given as a value, since it is only rough, and the k-mesh's noise can make it far too low.", "Its free electrons move almost only along one direction. Such a metal often opens a gap by a Peierls distortion, which needs a larger cell or less symmetry than the relaxation allows."]}, "run_times": {"this_property": ["r²SCAN single point with band energies, 5 runs (14 atoms, 144 k-points): from 13 s (bands at 72 k-points) to 39 s (bands at 475 k-points) on 16 vCPUs, summing to 2.4 min.", "BoltzTraP2, band interpolation and Boltzmann transport, 3 runs (14 atoms, 3 bands): from 1 s (198 irreducible k-points) to 2 s (475 irreducible k-points) on 4 vCPUs (AMD EPYC), summing to 5 s.", "Together these used 39 vCPU-minutes."]}}